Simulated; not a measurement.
{"formula": "Rb2MgH3F", "space_group": "Immm", "property": "electric field gradients and quadrupole couplings", "method": {"name": "r²SCAN", "program": "dft", "known_error": "In our tests on 74 crystals, 83 quadrupole couplings of various elements lay typically 10% from the measured ones, and within 25% four times in five, though small ones can be far off."}, "notes": ["The gradients are for atoms at rest. Vzz is the tensor's principal value of largest size. A coupling is the size of eQVzz/h, for the isotope's tabulated quadrupole moment Q (Stone, IAEA, INDC(NDS)-0833, 2021). A site's number counts its element's sites in the structure's order.", "Our tests had no ²H.", "The remaining notes are on the crystal's structure and ground state.", "The gap in r²SCAN is typically 20 to 30% too narrow, by our tests."], "structure": {"cell": {"a": 4.127, "b": 4.145, "c": 14.068}, "sites": [["Rb", "4i", 0, 0, 0.3563], ["Mg", "2a", 0, 0, 0], ["H", "2b", 0, 0.5, 0.5], ["H", "4i", 0, 0, 0.1408], ["F", "2d", 0.5, 0, 0.5]], "relaxed_in": "r²SCAN", "starting_structure": "a calculated one from the Alexandria database"}, "values": {"sites": {"Rb": {"Vzz_1e21_V_per_m2": 0.88, "asymmetry": 0.63, "isotope": "87Rb", "quadrupole_coupling_size_MHz": 2.83, "highest_NQR_line_MHz": 1.5}, "Mg": {"Vzz_1e21_V_per_m2": -1.16, "asymmetry": 0.04, "Vzz_axis": "along c (towards a neighbouring H)", "isotope": "25Mg", "quadrupole_coupling_size_MHz": 5.58, "highest_NQR_line_MHz": 1.67}, "H1": {"Vzz_1e21_V_per_m2": 0.4, "asymmetry": 0.09, "isotope": "2H", "quadrupole_coupling_size_MHz": 0.028, "highest_NQR_line_MHz": 0.021}, "H2": {"Vzz_1e21_V_per_m2": 0.26, "asymmetry": 0.05, "isotope": "2H", "quadrupole_coupling_size_MHz": 0.018, "highest_NQR_line_MHz": 0.013}, "F": {"Vzz_1e21_V_per_m2": 4.73, "asymmetry": 0.14}}}, "ground_state": {"method": "r²SCAN", "program": "dft", "energy_above_hull_meV_per_atom": 12, "magnetic_order": "none"}, "run_times": {"this_property": ["r²SCAN single point with electric field gradients (7 atoms, 336 k-points): 10 s on 4 vCPUs (Intel Xeon)."]}}